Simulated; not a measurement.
{"material": "BeO with Mg on 16.7% of the cation sites, stress-free", "wanted": "its permittivity, stiffness and piezoelectric constants", "series": ["Wurtzites with 8 Mg on cation sites, in a cell of 48 formula units, stress-free: the host changes", "BeO with n Mg on cation sites, in a cell of 48 formula units, stress-free: the number n changes"], "method": "Plane-wave PAW DFT in our DFT code, at 0 K, in a neutral periodic cell of 48 formula units, Be40Mg8O48, with a smooth cutoff centred at 570 eV (510 in HSE06). Structures were searched with the learned potential PET-MAD, and relaxed on the forces of r²SCAN+rVV10. The cations are in one fixed quasi-random arrangement. The cell's a and c are relaxed, and it keeps its hexagonal shape. Values in r²SCAN, PBEsol, LDA and HSE06 are each relaxed again in that functional, on its own lattice. Gaps are between the last filled and the first empty level on four k-points that include Γ, after a search for lower electronic states. Optical permittivities and Born charges are by perturbation theory, on k-points that our DFT code refines. The ions' harmonic response, the stiffness and the Berry phases are by finite differences on the k-point (¼, ¼, ¼), and in HSE06 on those four points.", "definitions": "Permittivities are relative and at fixed strain, stiffnesses are at fixed field, and piezoelectric constants are the proper ones. All are those of one domain, with no part from moving walls, hopping defects or a change of phase. Axis 3 is c, from a cation to the anion that it bonds along c, and the tensors are averaged about it. d33f = e33/C33 and e31f = e31 − e33·C13/C33 are a clamped film's, kt² = e33²/(e33² + ε₀·ε33·C33), and the sound speed is the longitudinal one at open circuit. The effective polar frequency is that at which one vibration with all the Born charges' strength would give the ions' part of the permittivity. The shifts are means along axis 3, for a field or a strain along it, and linearity is tested only there. Coordinations are Hoppe's effective ones.", "known_errors": ["Mean errors of r²SCAN+rVV10 against measurements at room temperature, with marks that were set beforehand: undoped wurtzites' stiffness, 5% on 15 values (mark 10%); undoped wurtzites' piezoelectric constants, 17% on 6 values (mark 20%); undoped wurtzites' static permittivity, 8% on 5 values (mark 15%); d33 in wurtzite alloys other than AlScN, 57% on 4 values (mark 30%), which misses; their gain in d33, 37% on 6 changes with doping (mark 50%); wurtzites' optical permittivity, 12% on 11 values (mark 10%) and 37% on 5 changes with doping (mark 50%), which misses.", "Most alloys' measured values are films' or resonators', and laboratories differ by up to about half, so that error may not all be the method's. Strained films, GaN's piezoelectric constants and hosts other than AlN, GaN and ZnO weren't checked against measurements.", "Against denser k-meshes, in three alloys, the semilocal permittivities, stiffnesses and e33 moved by 0.2% at most, and the shears' e by under 2%.", "In 8 polar cells VASP, along our DFT code's patterns of shifts, differed on average by 12.6% in the ions' part of ε33, 1.2% in e33 and 0.3% in C33.", "In 12 nitride alloys, the standard deviation between two or three quasi-random arrangements was 0 to 8% in e33, 1 to 12% in d33f and 0 to 5% in ε33."], "phases": {"wurtzite": {"static_permittivity_33": {"r²SCAN+rVV10": 8.45, "r²SCAN": 8.54, "PBEsol": 8.71, "LDA": 8.27, "HSE06": 8.52}, "static_permittivity_11": {"r²SCAN+rVV10": 7.18, "r²SCAN": 7.26, "PBEsol": 7.43, "LDA": 7.09, "HSE06": 7.24}, "optical_permittivity_33": {"r²SCAN+rVV10": 2.99, "r²SCAN": 2.98, "PBEsol": 3.18, "LDA": 3.15, "HSE06": 2.95}, "optical_permittivity_11": {"r²SCAN+rVV10": 2.94, "r²SCAN": 2.93, "PBEsol": 3.12, "LDA": 3.09, "HSE06": 2.91}, "e33_C_per_m2": {"r²SCAN+rVV10": 1.02, "r²SCAN": 0.96, "PBEsol": 1.04, "LDA": 1.15, "HSE06": 0.94}, "e31_C_per_m2": {"r²SCAN+rVV10": -0.42, "r²SCAN": -0.39, "PBEsol": -0.44, "LDA": -0.49, "HSE06": -0.39}, "e15_C_per_m2": {"r²SCAN+rVV10": -0.16, "r²SCAN": -0.13, "PBEsol": -0.18, "LDA": -0.22, "HSE06": -0.14}, "d33_pm_per_V": {"r²SCAN+rVV10": 3.9, "r²SCAN": 3.7, "PBEsol": 4.3, "LDA": 4.5, "HSE06": 3.6}, "d31_pm_per_V": {"r²SCAN+rVV10": -1.7, "r²SCAN": -1.6, "PBEsol": -1.9, "LDA": -2.0, "HSE06": -1.6}, "d15_pm_per_V": {"r²SCAN+rVV10": -1.4, "r²SCAN": -1.1, "PBEsol": -1.7, "LDA": -1.9, "HSE06": -1.1}, "d33f_pm_per_V": {"r²SCAN+rVV10": 2.82, "r²SCAN": 2.68, "PBEsol": 3.05, "LDA": 3.17, "HSE06": 2.6}, "e31f_C_per_m2": {"r²SCAN+rVV10": -0.74, "r²SCAN": -0.69, "PBEsol": -0.78, "LDA": -0.87, "HSE06": -0.68}, "thickness_coupling_kt2_percent": {"r²SCAN+rVV10": 3.7, "r²SCAN": 3.3, "PBEsol": 4.0, "LDA": 4.7, "HSE06": 3.1}, "C33_GPa": {"r²SCAN+rVV10": 361, "r²SCAN": 358, "PBEsol": 341, "LDA": 362, "HSE06": 361}, "C11_GPa": {"r²SCAN+rVV10": 370, "r²SCAN": 367, "PBEsol": 348, "LDA": 370, "HSE06": 370}, "C12_GPa": {"r²SCAN+rVV10": 132, "r²SCAN": 129, "PBEsol": 128, "LDA": 138, "HSE06": 131}, "C13_GPa": {"r²SCAN+rVV10": 113, "r²SCAN": 111, "PBEsol": 110, "LDA": 119, "HSE06": 113}, "C44_GPa": {"r²SCAN+rVV10": 118, "r²SCAN": 118, "PBEsol": 109, "LDA": 115, "HSE06": 119}, "sound_speed_along_c_km_per_s": {"r²SCAN+rVV10": 11.11, "r²SCAN": 11.07, "PBEsol": 10.85, "LDA": 11.05, "HSE06": 11.06}, "gap_eV": {"r²SCAN+rVV10": 7.09, "r²SCAN": 7.11, "PBEsol": 6.14, "LDA": 6.46, "HSE06": 8.18}, "lattice_constants_A": {"r²SCAN+rVV10": [2.791, 4.463], "r²SCAN": [2.796, 4.47], "PBEsol": [2.797, 4.472], "LDA": [2.768, 4.427], "HSE06": [2.79, 4.46]}, "what_explains_them_in_r²SCAN+rVV10": {"c_over_a": 1.599, "mean_u": 0.3818, "least_and_most_buckling_of_a_column_A": [0.26, 0.64], "volume_per_cation_site_A3": 15.06, "density_g_per_cm3": 3.039, "by_element": {"Be": {"coordination": 3.9, "bond_A": 1.66, "bader_charge_e": 1.76, "born_charge_11_33_e": [1.82, 1.86], "shift_against_O_pm_per_MV_per_cm": 0.21, "shift_against_O_pm_per_percent_of_strain": 0.35}, "Mg": {"coordination": 4.0, "bond_A": 1.898, "bader_charge_e": 1.73, "born_charge_11_33_e": [1.89, 2.03], "shift_against_O_pm_per_MV_per_cm": 0.34, "shift_against_O_pm_per_percent_of_strain": 2.39}, "O": {"coordination": 3.7, "bond_A": 1.676, "bader_charge_e": -1.75, "born_charge_11_33_e": [-1.83, -1.89]}}, "largest_shear_stress_that_the_held_shape_leaves_GPa": 0.8, "effective_polar_frequency_11_33_per_cm": [646, 586], "ions'_part_of_the_permittivity_33": {"linear": 5.46, "between fields of ±1 MV/cm": 5.46}, "with_the_ions_clamped": {"e33_C_per_m2": -0.47, "C33_GPa": 452}, "ions'_part_of_e33_C_per_m2": {"linear": 1.48, "between strains of ±0.5%": 1.48}}}}, "changes": {"from": "BeO, stress-free", "the wurtzite phase's static permittivity along c": {"r²SCAN+rVV10": 1.02, "r²SCAN": 1.04, "PBEsol": 1.05, "LDA": 0.96, "HSE06": 1.07, "methods_agree_on_the_sign": "yes"}, "the wurtzite phase's e33, in C/m²": {"r²SCAN+rVV10": 0.74, "r²SCAN": 0.73, "PBEsol": 0.67, "LDA": 0.7, "HSE06": 0.69, "methods_agree_on_the_sign": "yes"}, "the wurtzite phase's d33 with its plane clamped, in pm/V": {"r²SCAN+rVV10": 2.26, "r²SCAN": 2.21, "PBEsol": 2.27, "LDA": 2.28, "HSE06": 2.09, "methods_agree_on_the_sign": "yes"}, "the wurtzite phase's thickness coupling kt², in %": {"r²SCAN+rVV10": 3.5, "r²SCAN": 3.1, "PBEsol": 3.6, "LDA": 4.1, "HSE06": 2.9, "methods_agree_on_the_sign": "yes"}, "the wurtzite phase's C33, in GPa": {"r²SCAN+rVV10": -145, "r²SCAN": -143, "PBEsol": -134, "LDA": -144, "HSE06": -141, "methods_agree_on_the_sign": "yes"}}, "r²SCAN+rVV10_structure_of_the_wurtzite_phase": {"cell_A": [[8.374, 0.0, 0.0], [0.0, 9.669, 0.0], [0.0, 0.0, 8.927]], "fractional_positions": {"Be": "0.0034 0.9999 0.9980; 0.1627 0.2475 0.9981; 0.9971 0.1607 0.2462; 0.1610 0.4086 0.2476; 0.9923 0.9995 0.4993; 0.1554 0.2508 0.4969; 0.9977 0.1662 0.7484; 0.1607 0.4104 0.7527; 0.0079 0.5043 0.9968; 0.1576 0.7557 0.0049; 0.0038 0.6767 0.2480; 0.1547 0.9228 0.2478; 0.9935 0.4979 0.5066; 0.1541 0.7577 0.5013; 0.9962 0.6696 0.7494; 0.1574 0.9215 0.7525; 0.3271 0.9992 0.0005; 0.4991 0.2526 0.0049; 0.3298 0.1725 0.2458; 0.5069 0.4014 0.2512; 0.5063 0.2445 0.4951; 0.3293 0.1580 0.7516; 0.3298 0.4895 0.0127; 0.4977 0.7549 0.0024; 0.5076 0.9247 0.2539; 0.5106 0.7555 0.5099; 0.4983 0.9178 0.7517; 0.8334 0.2511 0.9944; 0.6711 0.1594 0.2541; 0.6756 0.9969 0.5018; 0.8334 0.2490 0.5063; 0.6678 0.1641 0.7448; 0.8402 0.4204 0.7544; 0.6616 0.4996 0.0021; 0.8452 0.7513 0.9968; 0.8396 0.9201 0.2529; 0.6784 0.4997 0.5121; 0.8352 0.7489 0.5073; 0.6768 0.6728 0.7537; 0.8414 0.9152 0.7479", "Mg": "0.3308 0.0028 0.4891; 0.5042 0.4039 0.7478; 0.3288 0.6713 0.2356; 0.3286 0.4943 0.4810; 0.3271 0.6718 0.7551; 0.6683 0.0016 0.9920; 0.8435 0.4123 0.2467; 0.6712 0.6727 0.2496", "O": "0.9982 0.0042 0.1853; 0.1584 0.2471 0.1839; 0.9948 0.1632 0.4372; 0.1336 0.4061 0.4296; 0.9975 0.0050 0.6866; 0.1625 0.2450 0.6877; 0.9983 0.1654 0.9349; 0.1657 0.4120 0.9418; 0.0236 0.5162 0.1794; 0.1464 0.7692 0.1836; 0.9969 0.6635 0.4385; 0.1404 0.9129 0.4303; 0.0014 0.5008 0.6941; 0.1419 0.7647 0.6853; 0.0043 0.6659 0.9347; 0.1650 0.9185 0.9408; 0.3305 0.0053 0.1980; 0.5043 0.2401 0.1898; 0.3293 0.1927 0.4282; 0.5287 0.4062 0.4423; 0.3267 0.9949 0.7032; 0.4970 0.2202 0.6769; 0.3323 0.1667 0.9412; 0.4936 0.4169 0.9589; 0.3343 0.4735 0.2072; 0.5038 0.7784 0.1776; 0.3333 0.6923 0.4563; 0.5236 0.9112 0.4383; 0.3122 0.4869 0.6928; 0.5202 0.7597 0.6922; 0.3286 0.6608 0.9754; 0.4780 0.9093 0.9326; 0.6722 0.0001 0.2056; 0.8325 0.2284 0.1791; 0.6721 0.1623 0.4414; 0.8337 0.4150 0.4602; 0.6724 0.9985 0.6977; 0.8327 0.2511 0.6915; 0.6633 0.1898 0.9276; 0.8375 0.4198 0.9461; 0.6497 0.4907 0.1809; 0.8530 0.7628 0.1810; 0.6701 0.6635 0.4607; 0.8344 0.9132 0.4427; 0.6862 0.5099 0.6964; 0.8368 0.7521 0.6917; 0.6683 0.6697 0.9447; 0.8558 0.9082 0.9302"}}, "run_times": ["one phase's search with PET-MAD, and its r²SCAN+rVV10 relaxations in our DFT code, 2 runs (96 atoms): 65 to 120 s each on 8 vCPUs (AMD EPYC).", "r²SCAN+rVV10 relaxations and responses to fields and strains, for 1 phase, in our DFT code (96 atoms): 741 s on 16 vCPUs (Intel Xeon).", "the phases relaxed again in r²SCAN, in our DFT code, with steps from PET-MAD (96 atoms): 46 s on 8 vCPUs (Intel Xeon).", "r²SCAN relaxations and responses to fields and strains, for 1 phase, in our DFT code (96 atoms): 731 s on 16 vCPUs (Intel Xeon).", "the phases relaxed again in PBEsol, in our DFT code, with steps from PET-MAD (96 atoms): 52 s on 8 vCPUs (Intel Xeon).", "PBEsol relaxations and responses to fields and strains, for 1 phase, in our DFT code (96 atoms): 244 s on 16 vCPUs (Intel Xeon).", "the phases relaxed again in LDA, in our DFT code, with steps from PET-MAD (96 atoms): 46 s on 8 vCPUs (Intel Xeon).", "LDA relaxations and responses to fields and strains, for 1 phase, in our DFT code (96 atoms): 250 s on 16 vCPUs (Intel Xeon).", "HSE06 relaxations and responses to fields and strains, for 1 phase, in our DFT code (96 atoms): 85 s on one H100."]}